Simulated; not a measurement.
{"step": "Pt(cyclo[CCHCHCHCH])(CH3)3* → Pt(CH3)3* + cyclo[CCHCHCHCH]*", "face": "PtSi(011)", "about": "Part of a network of reactions for the thermal atomic layer deposition of PtSi on itself. The slab was cut from the crystal at rev-vdW-DF2's lattice (a = 5.657, b = 3.626, c = 5.967 Å), and is 8.2 Å thick, with its lowest 50% of atoms held and Si outermost. In rev-vdW-DF2 it had the lowest surface energy of 37 endings of 9 low-index faces that aren't polar, each in its smallest cell, at chemical potentials midway between those of the film's equilibria with its two neighbouring solids. In rev-vdW-DF2's tests of this slab with Cl, CO and an adatom, a finer k-mesh than the energies' moved an energy of adsorption by up to 0.02 eV (1.4%), and more held layers by 0.11 eV (9.7%), where the percentages are of those energies' mean size.", "method": "Plane-wave PAW DFT in our DFT code. rev-vdW-DF2 made the structures and vibrations, from starts that learned potentials proposed, and r²SCAN+rVV10, optB88-vdW and RPBE are single points on those structures. optB88-vdW is close kin to rev-vdW-DF2, so their agreement shows little, and RPBE has no dispersion, so it binds large fragments too weakly. A star marks what is adsorbed. Each fragment is alone in its cell on a clean face, where a film that grows is crowded and rough. Energies are electronic, with no zero-point energy unless they say so. The slab is Pt48Si48, with its lowest 48 atoms held, in a cell of 1.58 nm² by 25 Å, with a dipole correction. Its k-mesh is 2×2 shifted for structures and 2×2 shifted for energies, which are extrapolated from a Gaussian smearing of 0.2 eV. Each energy had a search for lower electronic states. rev-vdW-DF2's also tested for a magnet, and the other methods have spin only where it found one. Wavenumbers are with the slab held still, so by the reduced mass the stretch of a bond to one of its atoms is too low, by up to about half where that atom is much the lighter. Reactants and products are each at their lowest found, and apart, from runs that aren't among those timed here. Atoms count as bonded within 1.22 times the sum of their covalent radii plus 0.1 Å, and hollows of different stacking aren't told apart.", "search": "The learned potential PET-MAD began 32 scans, and refined the lowest, which it also tried at 24 other places. Another learned potential climbed from 32 copies of the lowest tops. DFT tried 2 of the lowest paths, and a lower one may exist. Moves between sites and conformers are taken to be faster than the step. One calculator jumped between all these structures, which is the likely cause of any warning on its trajectory's energy.", "known_errors": ["Against 15 barriers of small molecules on Ru, Rh, Ir and NiAl, derived from measurements (three are those of functionals that match molecular beams, one of them RPBE), the mean absolute error was 0.41 eV (46% of the mean size) in rev-vdW-DF2, 0.50 (55%) in r²SCAN+rVV10, 0.35 (39%) in optB88-vdW and 0.16 (18%) in RPBE. On average rev-vdW-DF2 put the 7 from the gas 0.56 eV (77%) too low, the 5 splittings on the surface 0.29 eV (31%) too low and the 3 recombinations 0.28 eV (22%) too high. In rev-vdW-DF2, 29 differences between them of over 0.2 eV (0.87 on average) were 58% off, and 86% had the right sign. So rev-vdW-DF2 missed our pass mark (0.2 eV and 25%, with differences under 50% off and 85% right in sign). RPBE met it. Trends between faces are barely tested. No measured case had a halogen, a precursor or a large ligand, or was on Mo or a silicide.", "In all 26 whole reactions that were checked against tabulated enthalpies (of metal halides, carbonyls and RuO₄), all four methods put the way from the gaseous precursor to the film too far uphill, by a mean 1.6 to 1.9 eV a molecule (47% to 57% of the mean size). Their spread doesn't show this error, and how it's shared among the steps is unknown.", "A random 162 steps were searched again on PET-MAD alone, about three times as hard and from another seed. In rev-vdW-DF2 its top was over 0.1 eV lower (about 14% of a typical barrier) in 24, and that much higher in 11. Only 10 of the lower ones were converged saddles that lead to the products, and those were at most 0.5 eV lower.", "As a test of the program alone, VASP made r²SCAN+rVV10 single points on the same structures for 1099 steps of smaller fragments without spin. Its barriers differed from our DFT code's by a mean 0.004 eV (0.6% of their mean size), and by at most 0.03."], "outcome": "The top is a saddle that was converged on DFT's forces, with a negative curvature along its mode. DFT relaxations from its two sides gave the structures before and after it. Those could stop at 0.05 eV/Å, so either may be a shelf and no true minimum.", "top_above_the_reactants_eV": {"rev-vdW-DF2": 0.71, "r²SCAN+rVV10": 0.86, "optB88-vdW": 0.73, "RPBE": 0.71, "range": "0.15 eV, 20% of their mean size (0.15 eV without RPBE)"}, "reaction_energy_eV": {"rev-vdW-DF2": -0.49, "r²SCAN+rVV10": -0.53, "optB88-vdW": -0.41, "RPBE": -0.83, "range": "0.42 eV, 74% of their mean size (0.12 eV without RPBE)", "signs": "agree"}, "rates": {"about": "By transition-state theory, at kT/h over the highest in free energy of the top and the two sides, with no tunnelling, diffusion or count of equivalent paths. Where two fragments meet, a constant is per site, and is to be multiplied by both coverages. The adsorbate's atoms vibrate harmonically on a rigid slab, with imaginary modes and those under 50 cm⁻¹ raised to that, which understates the entropy of what is loosely bound.", "°C": [200, 300, 400], "forward": {"rev-vdW-DF2_zero_point_change_to_the_top_eV": -0.02, "rev-vdW-DF2_prefactor_over_the_top_at_300_°C_per_s": "2.5e+13", "log10_rate_constant_per_s": {"rev-vdW-DF2": [5.9, 7.3, 8.3], "r²SCAN+rVV10": [4.3, 6.0, 7.1], "optB88-vdW": [5.8, 7.2, 8.1], "RPBE": [6.0, 7.4, 8.3], "range": [1.7, 1.4, 1.2], "range_without_RPBE": [1.6, 1.3, 1.2]}}, "backward": {"rev-vdW-DF2_zero_point_change_to_the_top_eV": -0.02, "rev-vdW-DF2_prefactor_over_the_top_at_300_°C_per_s": "5.3e+11", "log10_rate_constant_per_s": {"rev-vdW-DF2": [-1.0, 1.2, 2.8], "r²SCAN+rVV10": [-2.9, -0.4, 1.4], "optB88-vdW": [-0.3, 1.8, 3.3], "RPBE": [-4.5, -1.6, 0.3], "range": [4.2, 3.4, 3.0], "range_without_RPBE": [2.6, 2.2, 1.9]}}}, "in_rev-vdW-DF2": {"apart": {"Pt(cyclo[CCHCHCHCH])(CH3)3*": "Pt to 1 Si; C to 1 Si (×2)", "Pt(CH3)3*": "Pt to 2 Pt and 2 Si", "cyclo[CCHCHCHCH]*": "C to 1 Si (×2)"}, "along_the_path": {"before": {"eV_against_the_top_on_the_structures_mesh": -0.4, "parting_Pt1–C14_Å": 2.22, "bonded": "Pt to 1 Pt and 2 Si; C to 1 Si"}, "top": {"eV_against_the_top_on_the_structures_mesh": 0.0, "parting_Pt1–C14_Å": 2.59, "bonded": "Pt to 1 Pt and 2 Si; C to 1 Si (×2)"}, "after": {"eV_against_the_top_on_the_structures_mesh": -0.55, "parting_Pt1–C14_Å": 3.59, "bonded": "Pt to 1 Pt and 2 Si; C to 1 Si (×2)"}}, "at_the_top": {"bonds_to_the_slab_Å": {"Pt1–Si(s)": [2.32, 2.85], "Pt1–Pt(s)": [2.99], "C14–Si(s)": [1.86], "C21–Si(s)": [2.42]}, "own_bonds_Å": {"Pt1–C2": 2.14, "Pt1–C6": 2.16, "Pt1–C10": 2.09, "C14–C15": 1.42, "C15–C17": 1.41, "C17–C19": 1.4, "C14–C21": 1.49, "C19–C21": 1.43}, "bader_charge_e": -1.36, "bader_charges_e": {"Pt1": -0.08, "C2": -0.16, "C6": -0.18, "C10": -0.08, "C14": -0.79, "C15": -0.02, "C17": -0.03, "C19": -0.04, "C21": -0.19}, "work_function_eV": {"clean": 5.07, "with_it": 4.63}, "d_band_centre_of_the_bonded_atoms_when_clean_eV": -3.52, "largest_move_of_a_slab_atom_Å": 0.25, "wavenumbers_cm-1": "158i 34 49 58 77 106 110 114 122 160 162 180 187 219 242 264 297 306 437 482 517 548 607 671 737 742 762 763 800 803 809 833 852 864 900 981 1024 1060 1096 1123 1170 1175 1220 1246 1304 1380 1391 1395 1403 1407 1412 1426 1445 2904 2923 2940 3004 3011 3024 3032 3042 3050 3084 3111 3117 3137", "structure_Å": "Pt1 0.00 0.00 1.75; C2 -1.23 1.56 2.54; H3 -1.45 1.26 3.57; H4 -0.73 2.54 2.55; H5 -2.17 1.65 1.97; C6 1.22 -1.77 1.96; H7 1.04 -2.00 3.02; H8 2.29 -1.55 1.79; H9 0.93 -2.63 1.35; C10 1.58 0.94 2.74; H11 1.46 2.03 2.78; H12 1.52 0.53 3.76; H13 2.54 0.68 2.29; C14 -2.00 -1.64 1.63; C15 -3.12 -1.17 2.37; H16 -3.53 -0.16 2.29; C17 -3.66 -2.20 3.16; H18 -4.53 -2.11 3.81; C19 -2.92 -3.36 2.94; H20 -3.07 -4.32 3.42; C21 -1.91 -3.10 1.95; H22 -0.98 -3.66 1.90; Pt(s) 0.53 -0.90 -1.05; Si(s) -1.74 -1.20 -0.16; Si(s) 0.63 1.36 -0.01; Si(s) -2.83 -4.30 0.07"}}, "run_times": ["a search for a fragment's poses with the learned potential PET-MAD (118 atoms): 1,354 s on 16 vCPUs (Intel Xeon).", "a search for a step's saddles with the learned potential PET-MAD (118 atoms): 2,217 s on 16 vCPUs (AMD EPYC).", "rev-vdW-DF2 search for a saddle and its ends in our DFT code, with the learned potential PET-MAD choosing the steps, 2 runs (118 atoms): 716 to 894 s each on 16 vCPUs (AMD EPYC, Intel Xeon).", "rev-vdW-DF2 relaxation of a slab in our DFT code (96 atoms): 43 s on 16 vCPUs (AMD EPYC).", "rev-vdW-DF2 single point on a slab in our DFT code, with a search for lower electronic states, 3 runs (96 to 118 atoms): 25 to 299 s each on 16 vCPUs (AMD EPYC).", "r²SCAN+rVV10 single point on a slab in our DFT code, with a search for lower electronic states, 2 runs (96 to 118 atoms): 137 to 243 s each on 16 vCPUs (AMD EPYC, Intel Xeon).", "optB88-vdW single point on a slab in our DFT code, with a search for lower electronic states, 2 runs (96 to 118 atoms): 42 to 174 s each on 16 vCPUs (AMD EPYC, Intel Xeon).", "RPBE single point on a slab in our DFT code, with a search for lower electronic states, 2 runs (96 to 118 atoms): 25 to 64 s each on 16 vCPUs (AMD EPYC).", "searches for saddles and their ends with a learned potential, and not DFT (118 atoms): 32 s on one shared H100.", "rev-vdW-DF2 force constants of an adsorbate by finite differences in our DFT code, 4 runs (118 atoms): 622 to 1,508 s each on 16 vCPUs (AMD EPYC, Intel Xeon)."]}